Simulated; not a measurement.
{"material": "amorphous Hf₄₀Zr₄₀Y₂₀ oxynitride with 19% N", "family": "amorphous high-κ oxides", "design": {"base": "Y", "second": "Hf", "second_percent": 40, "third": "Zr", "third_percent": 40, "fourth": null, "fourth_percent": 0, "nitrogen": 19}, "nominal_atomic_percent": {"Hf": 14.62, "N": 12.05, "O": 51.39, "Y": 7.31, "Zr": 14.62}, "method": "One cell of this glass, which learned potentials quenched from the melt and DFT then relaxed. One cell's values scatter about the glass's. Springs kept the hot anions from pairing. So fast a quench leaves more disorder than a real glass has, and the composition may really crystallise or unmix. VASP then calculated the cells in r²SCAN+rVV10 at one k-point, without spin. A cell counts as relaxed if no force is over 0.15 eV/Å. A learned potential proposes how the ions follow a strain or a field, and directions in which it slides are pinned. That can leave one cell's modulus a fifth too high. The moduli are Voigt's averages, an upper bound. Neighbours are counted within 1.32 times the cation's usual distance to its three nearest anions, and their means are over the cations. The mean bond length averages each kind of bond's median. The formation energy is from the elements' crystals and molecules, whose runs had their own cutoff and k-meshes, with no correction. The electrons' responses are plain r²SCAN's. The spectrum is of independent electrons on a finer mesh, with the empty bands raised by HSE06's shift. Tauc's line is fitted where α is 30,000 to 200,000 per cm, and no gap is given where it ends well below the cells' lowest transitions. The index is at 633 nm, from ε∞ in a finite field, with that spectrum's dispersion.", "check_against_measurements": {"summary": "Against measurements on dense films and bulk glasses of oxides and oxynitrides, this method's mean error, and its root-mean-square error in a change, were: density 1% low and 5% (45 cases); Young's modulus 18% low and 21% (29 cases); index 1% high and 3% (34 cases); dielectric constant κ 3% low and 37% (76 cases); Tauc gap 13% low and 23% (31 cases, and 1 with no value). Over amorphous materials of all sorts, they were 1% high and 2% for 50 bond lengths, and 1% high and 13% for 53 coordination numbers. No formation energy or thermal conductivity was compared.", "properties": {"density": {"bar": "met", "least_change_taken_as_resolved": "12%"}, "Young's modulus": {"bar": "missed, with an error in a change of 21% (23% among films), against a bar of 11% and 64% for predicting no change", "least_change_taken_as_resolved": "26%"}, "refractive index": {"bar": "missed, with an error in a change of 4.1% among films, against a bar of 3.5% and 19% for predicting no change", "least_change_taken_as_resolved": "7%"}, "dielectric constant κ": {"bar": "missed, with an error in a change of 37% (45% among films), against a bar of 15% and 90% for predicting no change", "least_change_taken_as_resolved": "57%"}, "Tauc gap": {"bar": "missed, with an error in a change of 23%, against a bar of 9% and 39% for predicting no change", "least_change_taken_as_resolved": "26%"}, "mean bond length": {"bar": "missed, with an error in a change of 2.7% among films, against a bar of 2% and 22% for predicting no change", "least_change_taken_as_resolved": "4%"}, "mean coordination number": {"bar": "missed, with an error in a change of 13% (15% among films), against a bar of 10% and 69% for predicting no change", "least_change_taken_as_resolved": "17%"}}}, "known_limit": "In the comparison with measurements, five of nine films with much La or Zr had a calculated κ of 1.6 to 1.8 times the measured one, though two of LaLuO₃ had a third too little. So a rise in κ that comes from adding either may not be real.", "atoms_in_the_cell": {"Hf": 15, "N": 12, "O": 51, "Y": 6, "Zr": 15}, "density_g_per_cm3": 7.535, "youngs_modulus_gpa": 146.878, "mean_coordination": 6.361, "mean_bond_length_angstrom": 2.186, "formation_energy_ev_per_atom": -3.315, "bulk_modulus_gpa": 124.73, "shear_modulus_gpa": 56.329, "failures": [], "structure_from_the_learned_potential": {"cubic_cell_side_angstrom": 10.702, "positions_angstrom": {"Hf": [[3.13, 7.433, 2.407], [1.907, 4.938, 4.267], [6.169, 1.047, 10.509], [5.266, 9.356, 3.654], [8.768, 1.372, 5.657], [1.765, 7.393, 9.885], [10.176, 5.256, 9.928], [0.9, 2.831, 6.831], [3.594, 0.675, 1.784], [8.713, 2.583, 1.483], [10.371, 7.127, 2.441], [0.857, 10.26, 7.905], [2.947, 4.961, 8.359], [6.466, 4.127, 9.637], [8.255, 8.694, 9.35]], "N": [[6.868, 10.285, 9.132], [1.168, 1.269, 9.389], [1.417, 8.805, 6.456], [6.523, 4.676, 7.391], [4.568, 8.417, 8.186], [10.335, 7.073, 8.807], [0.222, 5.8, 3.923], [4.814, 3.13, 5.152], [5.796, 7.547, 5.86], [7.566, 2.512, 10.482], [1.425, 0.572, 1.47], [3.849, 9.386, 2.13]], "O": [[10.271, 3.038, 2.772], [2.097, 0.922, 7.039], [1.686, 9.379, 9.579], [9.463, 0.692, 0.884], [4.625, 5.184, 9.383], [2.899, 3.16, 7.531], [8.904, 8.835, 0.578], [9.79, 5.819, 1.041], [3.349, 6.401, 4.626], [4.108, 0.337, 10.453], [5.265, 7.333, 2.768], [6.408, 10.11, 1.187], [7.125, 0.295, 6.055], [10.092, 0.568, 4.33], [9.732, 8.349, 5.523], [6.104, 5.091, 0.661], [1.533, 8.072, 3.451], [10.063, 9.208, 2.745], [10.279, 1.007, 7.053], [7.648, 3.963, 2.514], [5.139, 2.189, 1.424], [8.124, 2.336, 7.546], [1.576, 5.286, 9.944], [3.447, 7.221, 0.347], [2.54, 5.442, 2.317], [7.621, 8.123, 7.446], [4.651, 0.711, 7.335], [9.878, 3.246, 5.745], [10.419, 3.744, 8.271], [4.249, 9.574, 5.384], [6.672, 7.46, 9.845], [5.168, 4.593, 3.063], [7.02, 5.605, 4.538], [7.675, 1.296, 2.723], [0.895, 7.953, 0.929], [2.022, 0.154, 4.16], [1.736, 2.841, 4.867], [4.169, 5.862, 6.955], [8.29, 4.982, 9.23], [7.293, 9.183, 3.823], [7.5, 2.811, 4.969], [9.871, 10.066, 9.138], [5.33, 2.438, 9.109], [10.177, 3.232, 0.072], [4.902, 0.752, 3.551], [9.089, 5.942, 6.131], [2.207, 6.893, 7.953], [8.427, 6.877, 3.097], [1.345, 5.009, 6.458], [2.995, 3.075, 10.199], [2.566, 2.65, 2.223]], "Y": [[9.382, 1.619, 9.2], [4.992, 8.781, 10.555], [3.966, 4.279, 1.121], [3.533, 1.142, 5.371], [9.117, 4.557, 4.114], [6.039, 2.426, 6.892]], "Zr": [[5.944, 6.74, 7.961], [7.791, 7.52, 5.222], [6.708, 5.883, 2.382], [1.288, 2.403, 0.347], [5.142, 5.234, 5.211], [5.972, 9.754, 7.252], [8.219, 10.064, 2.18], [0.213, 9.901, 0.438], [3.505, 7.871, 6.452], [0.92, 1.654, 3.32], [8.592, 4.346, 7.266], [0.233, 6.948, 6.827], [6.01, 2.632, 3.447], [0.552, 9.419, 4.556], [3.287, 1.517, 8.806]]}}, "structure_relaxed_by_dft": {"cubic_cell_side_angstrom": 10.703, "positions_angstrom": {"Hf": [[3.208, 7.413, 2.506], [1.911, 4.9, 4.239], [6.143, 1.07, 10.545], [5.314, 9.434, 3.658], [8.759, 1.381, 5.663], [1.945, 7.42, 9.933], [10.206, 5.252, 9.941], [0.891, 2.801, 6.835], [3.571, 0.668, 1.803], [8.702, 2.59, 1.479], [10.402, 7.106, 2.422], [0.835, 10.239, 7.897], [2.901, 4.984, 8.272], [6.448, 4.149, 9.635], [8.447, 8.473, 9.297]], "N": [[6.852, 10.288, 9.21], [1.113, 1.222, 9.433], [1.405, 8.812, 6.433], [6.543, 4.692, 7.436], [4.557, 8.422, 8.228], [10.164, 7.085, 8.737], [0.231, 5.775, 3.927], [4.81, 3.166, 5.145], [5.768, 7.452, 5.826], [7.549, 2.516, 10.479], [1.415, 0.565, 1.494], [3.836, 9.398, 2.213]], "O": [[10.268, 3.027, 2.758], [2.096, 0.894, 7.082], [1.677, 9.361, 9.551], [9.453, 0.693, 0.868], [4.557, 5.179, 9.353], [2.863, 3.136, 7.558], [8.882, 8.838, 0.543], [9.774, 5.781, 1.055], [3.336, 6.425, 4.558], [4.089, 0.312, 10.492], [5.351, 7.377, 2.784], [6.384, 10.115, 1.281], [7.105, 0.332, 6.094], [10.06, 0.542, 4.324], [9.743, 8.323, 5.502], [6.063, 5.09, 0.649], [1.512, 8.052, 3.392], [10.1, 9.204, 2.678], [10.282, 1.02, 7.053], [7.637, 3.976, 2.486], [5.111, 2.208, 1.447], [8.131, 2.358, 7.536], [1.59, 5.344, 9.92], [3.545, 7.249, 0.418], [2.51, 5.465, 2.282], [7.568, 8.187, 7.406], [4.651, 0.752, 7.361], [9.871, 3.244, 5.756], [10.483, 3.785, 8.263], [4.261, 9.571, 5.385], [6.753, 7.39, 9.804], [5.161, 4.646, 3.041], [7.044, 5.605, 4.487], [7.672, 1.307, 2.711], [0.846, 7.903, 0.825], [2.014, 0.146, 4.176], [1.731, 2.813, 4.89], [4.141, 5.874, 6.92], [8.33, 4.894, 9.291], [7.345, 9.198, 3.859], [7.503, 2.815, 4.949], [9.84, 10.038, 9.103], [5.302, 2.447, 9.152], [10.149, 3.237, 0.051], [4.901, 0.781, 3.578], [9.07, 5.927, 6.101], [2.154, 6.928, 7.945], [8.462, 6.895, 3.084], [1.392, 5.018, 6.418], [2.965, 3.022, 10.248], [2.536, 2.65, 2.27]], "Y": [[9.341, 1.579, 9.21], [5.131, 8.764, 10.599], [3.939, 4.293, 1.097], [3.531, 1.141, 5.399], [9.102, 4.545, 4.121], [6.03, 2.474, 6.895]], "Zr": [[5.924, 6.748, 7.924], [7.793, 7.52, 5.185], [6.746, 5.902, 2.338], [1.251, 2.386, 0.368], [5.139, 5.32, 5.136], [6.029, 9.838, 7.392], [8.246, 10.072, 2.174], [0.223, 9.896, 0.427], [3.511, 7.914, 6.473], [0.907, 1.644, 3.345], [8.623, 4.356, 7.3], [0.225, 6.939, 6.781], [5.992, 2.666, 3.436], [0.563, 9.408, 4.521], [3.274, 1.503, 8.843]]}}, "run_times": ["melt and quench on the learned potential PET-MAD-S 1.6 (with VASP's single points, to correct its pressure), 6 runs (96 to 104 atoms): 4,488 to 13,851 s each on 4 vCPUs (AMD EPYC).", "r²SCAN+rVV10 relaxation in VASP, 6 runs (96 to 104 atoms): 276 to 2,004 s each on 16 vCPUs (AMD EPYC, Intel Xeon).", "r²SCAN response to a field in VASP, 4 runs (96 to 104 atoms): 943 to 3,482 s each on 16 vCPUs (AMD EPYC, Intel Xeon).", "r²SCAN+rVV10 force constants in VASP, 4 runs (96 to 104 atoms): 261 to 877 s each on 16 vCPUs (AMD EPYC, Intel Xeon).", "r²SCAN+rVV10 elastic constants in VASP, 6 runs (96 to 104 atoms): 711 to 1,270 s each on 16 vCPUs (AMD EPYC).", "HSE06 levels in VASP, 4 runs (96 to 104 atoms): 236 to 328 s each on 16 vCPUs (AMD EPYC).", "r²SCAN optical spectrum in VASP, 4 runs (96 to 104 atoms): 529 to 866 s each on 16 vCPUs (AMD EPYC, Intel Xeon)."]}